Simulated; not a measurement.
{"material": "amorphous In₇₉Ga₂₁ oxide", "nominal_atomic_percent": {"Ga": 8.4, "In": 31.6, "O": 60.0}, "how_its_cells_were_made": "The learned potential PET-MAD-S 1.6 cooled 6 melts of about 100 atoms (starting temperature 3300 to 4000 K) at 73 to 89 K/ps, with its pressure corrected to DFT's, to 45% of their starting temperature, and then to 300 K in a few ps. VASP, in r²SCAN+rVV10 without spin, then relaxed each glass's atoms and volume at 0 K. Springs kept the hot anions from pairing. So fast a quench leaves more disorder than a real glass has, and the composition may really crystallise or unmix.", "cell": "Number 2 of 6. One cell's values scatter about the glass's.", "atoms_in_the_cell": {"Ga": 9, "In": 31, "O": 60}, "structure": {"method": "A learned potential's quench, last relaxed in r²SCAN+rVV10 by our DFT code.", "cubic_cell_side_angstrom": 10.869, "positions_angstrom": {"Ga": [[9.9, 0.17, 8.71], [6.82, 7.66, 1.52], [9.85, 1.91, 4.61], [3.93, 10.34, 3.66], [0.37, 2.34, 6.9], [3.6, 8.16, 1.32], [3.31, 2.51, 1.88], [4.33, 9.78, 6.52], [6.54, 8.36, 4.39]], "In": [[5.21, 4.65, 5.48], [4.49, 10.55, 10.67], [2.3, 5.29, 2.8], [7.95, 3.55, 7.4], [10.81, 5.31, 5.45], [1.77, 5.75, 10.82], [9.56, 8.86, 6.52], [10.65, 8.56, 0.08], [3.26, 7.27, 5.15], [7.33, 1.49, 10.64], [8.14, 5.37, 0.09], [6.49, 1.92, 3.41], [4.9, 1.9, 7.55], [10.67, 3.28, 2.07], [2.18, 9.06, 8.9], [5.2, 6.84, 9.69], [7.23, 6.63, 6.92], [2.54, 2.16, 4.82], [7.52, 9.11, 9.12], [1.07, 0.26, 1.74], [4.48, 3.71, 10.15], [10.23, 3.13, 9.94], [1.43, 10.05, 5.78], [5.46, 4.98, 2.16], [2.39, 4.91, 7.71], [10.31, 6.23, 8.72], [2.12, 1.46, 9.73], [8.23, 5.34, 4.01], [0.45, 7.94, 3.42], [7.19, 0.23, 6.06], [8.77, 10.53, 2.68]], "O": [[9.5, 2.41, 6.45], [9.78, 6.71, 4.12], [4.18, 2.86, 5.77], [7.35, 8.87, 2.78], [0.69, 1.23, 5.4], [10.41, 1.23, 2.83], [5.93, 2.42, 9.4], [1.35, 3.72, 6.21], [5.06, 7.1, 1.67], [7.55, 1.07, 1.76], [3.32, 10.85, 8.86], [1.99, 3.23, 3.11], [3.26, 0.18, 5.56], [3.79, 5.84, 6.51], [10.49, 9.38, 2.03], [7.47, 5.95, 2.08], [6.71, 2.19, 6.49], [8.86, 1.7, 9.28], [8.87, 4.61, 9.01], [4.79, 8.77, 4.91], [3.31, 4.35, 1.01], [3.66, 1.63, 0.26], [2.76, 0.87, 2.93], [1.1, 7.48, 9.67], [2.34, 9.02, 3.98], [8.99, 3.52, 0.75], [0.73, 6.28, 7.11], [3.88, 8.45, 10.31], [2.05, 7.26, 1.63], [6.24, 4.84, 7.36], [0.37, 9.84, 7.72], [9.92, 3.73, 4.0], [9.34, 9.89, 10.08], [7.09, 7.57, 10.6], [1.4, 10.16, 10.79], [0.79, 2.09, 0.47], [0.84, 4.52, 9.32], [3.49, 5.62, 9.47], [8.84, 7.59, 7.96], [3.24, 2.94, 8.54], [5.6, 0.24, 4.18], [5.56, 10.73, 7.36], [5.99, 5.05, 10.8], [1.52, 6.36, 4.4], [6.59, 6.57, 4.88], [0.6, 5.11, 1.57], [6.66, 3.95, 3.97], [0.42, 1.59, 8.54], [6.47, 10.47, 10.31], [8.54, 10.43, 7.59], [6.02, 7.9, 8.09], [8.32, 0.87, 4.38], [9.75, 6.68, 10.73], [4.19, 9.8, 1.83], [7.61, 9.04, 5.66], [2.88, 8.69, 6.9], [5.09, 2.87, 2.18], [4.15, 5.53, 3.76], [10.58, 9.36, 4.86], [8.76, 5.2, 6.17]]}}, "density": {"method": "The volume that VASP's r²SCAN+rVV10 gave after the learned potential's quench.", "known_error": "It was 4% from the measured density (root mean square) in 45 oxide glasses and dense films.", "g_per_cm3": 6.66}, "thermal_conductivity": {"method": "Calculated by the harmonic theory of Allen and Feldman, in r²SCAN+rVV10 without spin, by our plane-wave PAW DFT code. That relaxed the cell's atoms again at its volume, to 0.003 eV/Å, and found its force constants by perturbation theory, at 500 eV and Γ. They were interpolated to 4×4×4 wavevectors, with the long-ranged forces of the Born charges. A mode's diffusivity sums its couplings to the others by the heat flux, and we gave that sum's delta function a Gaussian's standard deviation of 1 meV, which is four spacings of the lower half of the modes. The modes have Bose–Einstein statistics, and the structure is frozen at every temperature. Anharmonicity, the long free paths of sound waves, any electrons' heat and a film's interfaces are left out.", "known_error": "It usually reads low, and it failed its check on films. For about 55 bulk oxide glasses at room temperature, it gave a median 0.8 of the measured value, and 0.65 to 1.1 for eight in ten. About a quarter of those were measured as diffusivities, which we multiplied by our own heat capacities. For 19 oxide and nitride films the median was 0.8 too, but that range was 0.5 to 1.6, and it predicted the changes between one laboratory's films no better than assuming none. In–Zn and In–Ga–Zn oxides read 0.45 to 0.75, and no oxide of Hf or Zr could be checked. Other temperatures are nearly unchecked, and the cold values can be much lower still, as Si₃N₄'s was at 100 K.", "at_300_k_w_per_m_k": 0.8, "along_x_y_and_z_at_300_k_w_per_m_k": [0.808, 0.827, 0.765], "by_temperature_w_per_m_k": {"100 K": 0.454, "150 K": 0.594, "200 K": 0.69, "250 K": 0.755, "300 K": 0.8, "400 K": 0.854, "500 K": 0.883, "600 K": 0.9}}, "dielectric_response": {"method": "Perturbation theory in r²SCAN+rVV10 by our DFT code, on a shifted 2×2×2 mesh, with the ions' part from the harmonic modes at Γ. One soft mode can dominate that part in a cell.", "known_error": "These weren't themselves checked against measurements. In 356 oxide cells both constants were a median 2% above those of a method in VASP, whose static constant erred by about 25% against measured oxides. That one was 1.6 to 1.8 times too high for five of nine films with much La or Zr, and only 0.4 to 0.6 of the four highest measured constants, those of Nb₂O₅, SrTa₂O₆, LaLuO₃ and a bismuth borate.", "electronic_dielectric_constant": 4.37, "static_dielectric_constant": 15.3, "mean_born_charges_e": {"Ga": 2.95, "In": 3.27, "O": -2.13}}, "run_times": ["r²SCAN+rVV10 relaxation, perturbation theory with a field and Allen–Feldman sums in our DFT code (100 atoms): 784 s on 16 vCPUs (AMD EPYC)."]}